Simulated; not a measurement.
{"film": "amorphous InGaZnO₄ of low density (5.53 g/cm³)", "defect": "one H in an oxygen vacancy", "method": "Plane-wave PAW DFT in VASP 6.6.1, with the potentials In_d, Ga_d_GW, Zn, O and H, at 450 eV, in a periodic amorphous cell of about 72 metal atoms, made self-consistent at the one k-point (¼, ¼, ¼). Each run begins with a rough one in PBEsol, which in a charged cell gives a BRMIX warning, as it starts from neutral atoms. Every run is a single point at a structure that r²SCAN relaxed in our DFT code, in a cell that a learned potential had quenched. A defect's structure is a minimum from a search about one site. It needn't be the lowest there, nor its charge the stable one. The cell has one defect for about 100 O, and a uniform background cancels any charge. Its O are matched to the perfect film's by the least movement, which also names any vacant site, and a distance from the defect is from the nearest of that site and its H. r²SCAN and LAK are meta-GGAs, and HSE06 is a screened hybrid. A hyperfine coupling, as ESR or ENDOR sees it, is between the cell's one unpaired electron and a nucleus, with the atoms at rest, scalar relativity and no spin–orbit coupling. It has an isotropic (Fermi contact) part and a dipolar one, and its principal values include both. The core's polarisation is included for O, and left out for the metals. The nuclear g-factors are 5.586 for ¹H, −0.758 for ¹⁷O, 1.231 for ¹¹⁵In, 1.344 for ⁶⁹Ga and 0.350 for ⁶⁷Zn, from PySCF's table. An atom's spin is that within its own sphere, so the atoms' spins add up to less than one, and H's small sphere holds only about 37% of a neutral H atom's. The spread is the share of the atoms over which the spin lies, by the participation ratio of their spins' sizes. The pattern's standard deviation is that in field of all the ESR lines together, resolved splittings included, from the couplings of all the cell's In, Ga and H, taken as those isotopes, over all directions, at a g of 2 and in a much greater field. It isn't one line's width, and where one nucleus gives most of it, ESR may see separate lines. In, Ga and Zn count as bonded to O within 2.65, 2.35 and 2.5 Å, and to H within 2.45, 2.2 and 2.25, and H to O within 1.3.", "film's_making": "The film is modelled by 8 cubic, periodic and stoichiometric cells of 168 atoms, with no surface and no hydrogen of their own. A learned potential cooled each from a melt, at 10 K/ps from 1,900 to 700 K, in a swollen box that it then released, which left it less dense, with wider voids. r²SCAN relaxed the cells to zero pressure, though a cube keeps a shear stress of about 1 GPa, and aged them: it put a vacancy (neutral, and +2) or a proton at each O, or a hydride beside each metal atom, relaxed, undid that and relaxed again, and kept any form that was over 0.04 eV lower with no O–O or metal–metal bond. A wider search can still find lower ones. A sputtered or ALD film isn't made so, and its structure may differ.", "known_errors": "Such a form is almost never the stable one, and many sites have none. Of about 2,100, 99% lay over the mean of the two neighbouring charges in HSE06, and a neutral H atom by 1.7 to 3.2 eV. In eight small radicals in r²SCAN, each element's largest principal values were on average within 3% of those of PySCF with all electrons. In another, whose spin lies in a p orbital of O, r²SCAN's isotropic part there was 50% too large, and HSE06's 4%. At a Zn with spin in its d shell, the core's term that is left out can exceed the isotropic coupling. In six defects' cells in r²SCAN, four k-points moved the largest isotropic coupling by at most 3%, though in three the gap closed, so a larger cell, which wasn't tried, might not hold the electron so. LAK's and HSE06's values are at r²SCAN's structure, and would differ at their own. No second code has repeated a film.", "lab_check": "Against the largest principal values at ten nuclei, of interstitial Zn in ZnSe, H in CaF₂, muonium in MgO and the radicals ZnH, GaO and InO, HSE06's median miss was 5%, with eight within 30%, which passes our bars of 15% and three quarters. r²SCAN's was 5%, and LAK's 6%. But the only Ga and In among them, in GaO and InO, were 46 and 68% too small in HSE06, 30 and 44% in r²SCAN, and 10 and 12% in LAK. We found no measured coupling of a vacancy, or in a film.", "series": "Hyperfine couplings: single H atoms in oxygen vacancies in amorphous InGaZnO₄ of low density (5.53 g/cm³)", "cell": {"name": "cell 8, site 88", "atoms_with_no_defect": "In24 Ga24 Zn24 O96", "side_Å": 13.19, "film's_density_g/cm³": 5.53}, "charge": "0", "hydrogen_is": "H on metal", "metals_about_the_vacant_site_in_the_perfect_film": "InGa2", "atoms_within_4_Å_of_the_defect_or_described_below,_by_their_numbers_in_this_cell,_xyz_in_Å": "the vacant site: 0.16 -0.25 -0.03; H 167: 0.00 0.00 0.00; Ga 33: -1.23 -1.01 0.22; In 9: 0.90 1.51 0.87; O 154: -0.27 -2.61 -0.07; Ga 38: 0.90 -2.14 -1.38; O 155: 1.59 1.72 -1.09; O 140: -2.50 -0.42 -0.90; O 77: 1.26 0.17 2.40; O 88: 2.51 -1.33 -1.11; O 79: -1.80 -1.10 1.92; O 129: -0.05 -1.35 -2.71; O 104: -0.88 2.38 1.59; O 86: -1.02 2.94 -1.38; Zn 62: -1.97 -1.05 -2.65; In 10: -0.32 -0.87 3.35; In 17: 2.84 0.52 -2.22; Ga 47: 0.67 3.05 -2.00; Zn 66: -1.87 3.43 0.29; Ga 44: 2.68 -3.99 -0.77; Ga 41: 2.88 -6.35 1.27", "electrons": "one more than O²⁻, OH⁻, H⁻ and H₂ need", "spin's_spread": {"r²SCAN": 0.043, "LAK": 0.042, "HSE06": 0.039}, "atom_with_the_most_spin_in_its_sphere": {"r²SCAN": "Ga 44", "LAK": "Ga 44", "HSE06": "Ga 44"}, "nuclei,_which_are_any_H_and_the_atoms_with_the_most_spin_or_contact_density": [{"nucleus": "¹H of atom 167", "neighbours_(and_how_many_O_each_metal_has)": "Ga at 1.61 Å (3 O), In at 1.96 Å (4 O); nearest O at 2.59 and 2.63 Å", "spin_in_s,_p_and_d": {"r²SCAN": "0.001 0.000 0.000", "LAK": "0.001 0.000 0.000", "HSE06": "0.001 0.000 0.000"}, "isotropic_coupling_MHz": {"r²SCAN": 5.2, "LAK": 4.4, "HSE06": 3.7}, "principal_values_MHz": {"r²SCAN": [3.8, 4.7, 7.2], "LAK": [3.0, 3.8, 6.3], "HSE06": [2.3, 3.2, 5.8]}}, {"nucleus": "⁶⁹Ga of atom 44", "neighbours": "O at 1.83, 1.83 and 1.88 Å; nearest metal Ga at 2.64 Å", "from_the_defect_Å": 4.57, "in_the_perfect_film": "O at 1.83, 1.83, 1.88 and 1.90 Å; nearest metal Zn at 2.87 Å", "moved_from_there_Å": 0.19, "spin_in_s,_p_and_d": {"r²SCAN": "0.069 0.091 0.010", "LAK": "0.072 0.093 0.009", "HSE06": "0.073 0.096 0.012"}, "isotropic_coupling_MHz": {"r²SCAN": 1327, "LAK": 1374, "HSE06": 1380}, "principal_values_MHz": {"r²SCAN": [1264, 1268, 1448], "LAK": [1307, 1310, 1505], "HSE06": [1315, 1318, 1508]}}, {"nucleus": "¹⁷O of atom 88", "neighbours_(and_how_many_O_each_metal_has)": "Ga at 1.83 Å (3 O), In at 2.18 Å (5 O), In at 2.19 Å (5 O)", "from_the_defect_Å": 2.8, "in_the_perfect_film": "Ga at 1.83 Å (4 O), In at 2.11 Å (5 O), In at 2.15 Å (5 O)", "moved_from_there_Å": 0.2, "spin_in_s,_p_and_d": {"r²SCAN": "0.010 0.145 0.000", "LAK": "0.010 0.146 0.000", "HSE06": "0.010 0.142 0.000"}, "isotropic_coupling_MHz": {"r²SCAN": -82, "LAK": -88, "HSE06": -79}, "principal_values_MHz": {"r²SCAN": [-54, -54, -139], "LAK": [-61, -62, -141], "HSE06": [-50, -51, -135]}}, {"nucleus": "⁶⁹Ga of atom 38", "neighbours": "O at 1.81, 1.82 and 1.83 Å; nearest metal Ga at 2.64 Å", "from_the_defect_Å": 2.44, "in_the_perfect_film": "O at 1.83, 1.83, 1.83 and 1.83 Å; nearest metal Ga at 3.05 Å", "moved_from_there_Å": 0.64, "spin_in_s,_p_and_d": {"r²SCAN": "0.022 0.058 0.022", "LAK": "0.021 0.056 0.021", "HSE06": "0.024 0.062 0.023"}, "isotropic_coupling_MHz": {"r²SCAN": 402, "LAK": 378, "HSE06": 414}, "principal_values_MHz": {"r²SCAN": [352, 359, 495], "LAK": [326, 330, 478], "HSE06": [363, 368, 511]}}, {"nucleus": "¹⁷O of atom 154", "neighbours_(and_how_many_O_each_metal_has)": "Ga at 1.82 Å (3 O), Ga at 1.88 Å (3 O), Zn at 2.01 Å (4 O)", "from_the_defect_Å": 2.4, "in_the_perfect_film": "Ga at 1.83 Å (4 O), Ga at 1.83 Å (4 O), Zn at 2.00 Å (4 O)", "moved_from_there_Å": 1.37, "spin_in_s,_p_and_d": {"r²SCAN": "0.005 0.056 0.000", "LAK": "0.005 0.058 0.000", "HSE06": "0.005 0.053 0.000"}, "isotropic_coupling_MHz": {"r²SCAN": -42.4, "LAK": -45.3, "HSE06": -41.2}, "principal_values_MHz": {"r²SCAN": [-30.8, -31.3, -65.1], "LAK": [-34.4, -34.6, -67.0], "HSE06": [-29.9, -30.6, -63.1]}}, {"nucleus": "⁶⁹Ga of atom 41", "neighbours": "O at 1.81, 1.84, 1.89 and 1.91 Å; nearest metal Ga at 3.01 Å", "from_the_defect_Å": 6.8, "in_the_perfect_film": "O at 1.81, 1.84, 1.87 and 1.88 Å; nearest metal Ga at 2.93 Å", "moved_from_there_Å": 0.25, "spin_in_s,_p_and_d": {"r²SCAN": "0.002 0.003 0.002", "LAK": "0.002 0.003 0.002", "HSE06": "0.002 0.003 0.002"}, "isotropic_coupling_MHz": {"r²SCAN": 37.5, "LAK": 34.9, "HSE06": 34.7}, "principal_values_MHz": {"r²SCAN": [34.2, 35.0, 43.1], "LAK": [31.5, 32.2, 40.9], "HSE06": [31.6, 32.2, 40.2]}}, {"nucleus": "¹¹⁵In of atom 17", "neighbours": "O at 2.06, 2.06, 2.09, 2.18 and 2.23 Å; nearest metal Zn at 2.89 Å", "from_the_defect_Å": 3.54, "in_the_perfect_film": "O at 2.06, 2.09, 2.11, 2.11 and 2.19 Å; nearest metal Zn at 2.87 Å", "moved_from_there_Å": 0.12, "spin_in_s,_p_and_d": {"r²SCAN": "0.001 0.003 0.003", "LAK": "0.001 0.003 0.002", "HSE06": "0.001 0.003 0.003"}, "isotropic_coupling_MHz": {"r²SCAN": 37.4, "LAK": 35.5, "HSE06": 29.4}, "principal_values_MHz": {"r²SCAN": [31.3, 31.9, 49.0], "LAK": [29.4, 30.0, 47.2], "HSE06": [23.3, 23.9, 41.0]}}], "ESR_pattern's_standard_deviation_mT": {"whole": {"r²SCAN": 55.9, "LAK": 57.4, "HSE06": 58.0}, "without_the_nucleus_that_adds_most": {"r²SCAN": 17.4, "LAK": 16.4, "HSE06": 17.6}}, "run_times": ["r²SCAN single point with spin, and hyperfine couplings, in VASP (168 atoms): 2,268 s on 16 vCPUs (AMD EPYC).", "LAK single point with spin, and hyperfine couplings, in VASP (168 atoms): 1,581 s on 16 vCPUs (Intel Xeon).", "HSE06 single point with spin, and hyperfine couplings, in VASP (168 atoms): 4,236 s on 32 vCPUs (AMD EPYC)."]}